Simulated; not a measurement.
{"formula": "MnPd7As2Te2", "space_group": "I4/mmm", "property": "plasma frequency and Fermi velocity", "method": {"name": "r²SCAN", "program": "The DFT code and BoltzTraP2 26.3.1", "known_error": "In our tests on 28 metals, its plasma frequencies missed the measured ones by 13% in the median and were mostly too high, most of all in the magnets Fe and FeSn, at 1.7 and 2.6 times the measured."}, "notes": ["BoltzTraP2 interpolated the bands from 1596 irreducible k-points. The sums over the Fermi surface are at 300 K, without spin–orbit coupling. The plasma frequency is Drude's, unscreened. All electrons are taken to have one mean free path λ, which isn't calculated. Correlations that make electrons heavier are left out.", "These are the figures of the magnetic order that is given, and can change much with that order.", "The remaining notes are on the crystal's structure and ground state.", "r²SCAN can give a metal moments that are too large, or that the real one lacks, and can choose the wrong order."], "caution": "The crystal's structure or ground state is in some doubt; see the notes after the results.", "values": {"plasma_frequency_eV": 4.56, "rms_fermi_velocity_1e5_m_per_s": 6.12, "resistivity_times_mean_free_path_1e-16_ohm_m2": 15.8, "lowest_plasma_frequency_eV": 2.73, "highest_plasma_frequency_eV": 5.23, "resistivity_times_mean_free_path_along_best_axis_1e-16_ohm_m2": 12.2, "resistivity_times_mean_free_path_along_worst_axis_1e-16_ohm_m2": 37.1, "spin_polarisation_of_current_percent": 0}, "structure": {"cell": {"a": 3.934, "c": 29.289}, "sites": [["Mn", "2a", 0, 0, 0], ["Pd", "2b", 0, 0, 0.5], ["Pd", "4e", 0, 0, 0.2997], ["Pd", "8g", 0, 0.5, 0.0676], ["As", "4e", 0, 0, 0.3829], ["Te", "4e", 0, 0, 0.2073]], "relaxed_in": "r²SCAN", "starting_structure": "a calculated one from the Alexandria database"}, "ground_state": {"method": "r²SCAN", "program": "dft", "energy_above_hull_meV_per_atom": 45, "magnetic_order": "ferromagnetic", "kind_of_order_is_decided_in_this_method": false}, "notes_on_the_results": {"notes": ["The plasma frequency is 5.23 eV in the ab plane and 2.73 along c, with a root mean square of 4.56.", "The resistivity times λ is 12.2 × 10⁻¹⁶ Ω m² in the ab plane and 37.1 along c, with a harmonic mean of 15.8.", "The mean plasma frequency is 3.22 eV for the majority spin and 3.22 eV for the minority spin, which add in squares. In these sums the two spins have 0.24 and 0.16 states per eV and atom, with root-mean-square velocities of 5.55 and 6.90 × 10⁵ m/s. With one relaxation time, the current's spin polarisation is 0%.", "The remaining notes are on the crystal's structure and ground state.", "The magnetic order is undecided, since the lowest states are too close to rank with confidence."]}, "run_times": {"this_property": ["r²SCAN single point with band energies, 13 runs (12 atoms, 400 k-points, spin-polarised): from 23 s (bands at 45 k-points) to 68 s (bands at 320 k-points) on 16 vCPUs (AMD EPYC), summing to 9.4 min.", "BoltzTraP2, band interpolation and Boltzmann transport, 5 runs (12 atoms, 15 bands): from 5 s (45 irreducible k-points) to 29 s (1,596 irreducible k-points) on 4 vCPUs (AMD EPYC), summing to 64 s.", "Together these used 2.6 vCPU-hours."]}}